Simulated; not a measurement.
{"formula": "Y2RhIr", "space_group": "P4/mmm", "property": "Bader charges", "method": {"name": "r²SCAN, with Bader's analysis of the density", "program": "our DFT code", "known_error": "In our tests on over 100 crystals, our DFT code's and VASP's mean charges of an element differed by 0.01 e in the median, and by about 0.3 e at most, in perchlorates, where our DFT code's match a calculation with all the electrons."}, "notes": ["A Bader charge is not an oxidation state: in a salt it's usually smaller, and in an alloy it also counts how the atoms share the space.", "Our own script averages the atoms' charges, and gives any maximum of the density on a bond between two like atoms of a non-metal or metalloid to those atoms.", "Electrons between the atoms, as in an electride, count as an atom's unless the density has a maximum there.", "The values leave out spin–orbit coupling."], "values": {"mean_charges_e": {"Y": 1.65, "Rh": -1.45, "Ir": -1.86}, "mean_basin_volumes_Å3": {"Y": 14.1, "Rh": 24.4, "Ir": 27.2}}, "structure": {"cell": {"a": 4.845, "c": 3.395}, "sites": [["Y", "2e", 0, 0.5, 0.5], ["Rh", "1a", 0, 0, 0], ["Ir", "1c", 0.5, 0.5, 0]], "relaxed_in": "r²SCAN", "starting_structure": "a calculated one from the Open Quantum Materials Database"}, "ground_state": {"method": "r²SCAN", "program": "our DFT code", "energy_above_hull_meV_per_atom": 12, "magnetic_order": "none"}, "notes_on_the_results": {"notes": ["The remaining notes are on the crystal's structure and ground state.", "The crystal lies 12 meV per atom above another structure of this formula, one from the Materials Project in space group Fm-3m."]}, "run_times": {"this_property": ["Our DFT code, r²SCAN single point with Bader charges (4 atoms, 2,548 k-points): 20 s on 4 vCPUs (AMD EPYC)."]}}